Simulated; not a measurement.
{"material": "A free film of wurtzite (P6₃mc) AlN with (11-20) faces, 10 layers of cations thick, at -2% biaxial strain, bare", "series": ["A free film of wurtzite (P6₃mc) AlN with (11-20) faces, 10 layers of cations thick, bare. What changes is the strain.", "A free film of a compound in the phase wurtzite (P6₃mc) with (11-20) faces, 10 layers of cations thick, at -2% biaxial strain, bare. What changes is the compound."], "method": "Plane-wave PAW DFT in VASP 6.6.1, with static nuclei and a 600 eV cutoff, on a neutral periodic film of Al20N20 with 14 Å of vacuum and a dipole correction. It was cut from the crystal's r²SCAN+rVV10 structure (indexed on a cell of 3.102, 3.102 and 4.970 Å at 90.0°, 90.0° and 120.0°), with a face of 4.870 × 5.265 Å at 90.0°. Energies are on a 2×3 k-mesh that is shifted off Γ. Levels are on a 4×4 one with Γ, which can miss a band's edge, and so are HSE06's energies, as differences from r²SCAN+rVV10's. One-shot HSE06 is HSE06's energy and levels on r²SCAN+rVV10's orbitals, without self-consistency. There is no vibrational energy, substrate or electrode. The learned potential PET-MAD, with an electrostatic term of ours, relaxed 173 arrangements of a face on 1 cut between the layers of cations, with the inside held, and then 10 whole films. With its steps, r²SCAN+rVV10 relaxed 1 structure. No larger cell was searched, and no other phase unless the film fell into it. Every atom was free, with no symmetry. The other functionals' values are single points on that structure and on its crystal's. By our own marks, a film keeps its phase if at most a twentieth of its middle layers' bonds break, as few are new, and as vectors they lie within 0.28 Å of the crystal's on average. A bond that moves by over 1.2 Å counts as broken.", "known_errors": ["r²SCAN+rVV10's bare surface energies, as means over Wulff shapes, against 17 measured on oxides, nearly all by calorimetry on powders: 28% off on average (our mark is 25%), and 7 are too large in size; the changes between them are 79% off (mark 50%), and 37 of 49 go the right way. This missed our marks. The measurements disagree too: monoclinic ZrO2 has 3.45 J/m² by its heat of solution (Radha et al., 2009), and 1.93 by that of adsorbing water (Drazin and Castro, 2015).", "r²SCAN+rVV10's shifts of the outer atoms, against 18 from diffraction on TiO2, Al2O3, MgO and ZnO: 64% off on average (our mark is 40%), and 12 are too large in size; 16 of 18 have the right sign. This missed our marks.", "The crystals' ionisation energies in HSE06, one-shot or self-consistent, against 9 from photoemission on oxides and GaN: 7% off on average (our mark is 10%), and 3 are too large in size; the changes between them are 71% off (mark 50%), and 24 of 27 go the right way. This missed our marks.", "A search with twice the effort, from another seed, found a lower form, by over 0.02 J/m², in 0 of 40 bare films that keep their phase. The largest gain was 0.00 J/m², or 0% of their mean surface energy.", "The records give the forms so found, but a film with no such start may have missed as much.", "In PBEsol, Quantum ESPRESSO's energies for each area differ from VASP's by 1.1% on average, in 82 of our bare films.", "On average over the 39 of our bare AlN films that had both, one-shot HSE06 differs from self-consistent HSE06 by 0.2% in the energy for each area, +0.12 eV (+1.9%) in the ionisation energy and +0.01 eV (+0.3%) in the gap."], "thickness_at_the_crystal's_density_nm": 1.57, "r²SCAN+rVV10_phase": "Of the 48 bonds that its middle has as cut, it has broken 0, and it has made 0 new. As vectors they lie 0.01 Å from the crystal's. The coordination there is 4.0. So it keeps its phase.", "energies": {"about": "The film's energy over that of its crystal under the same strain, for the area of its two faces, so it's their mean.", "surface_energy_J_per_m2": {"r²SCAN+rVV10": 2.87, "r²SCAN": 2.664, "PBEsol": 2.551, "LDA": 2.704, "one-shot HSE06": 2.574, "spread_as_percent_of_the_main_value": 11}, "the_compound's_usual_phase": "wurtzite (P6₃mc)", "the_film's_energy_over_that_phase's_crystal_meV_per_cation": {"r²SCAN+rVV10": 481.4, "r²SCAN": 451.0, "PBEsol": 436.0, "LDA": 447.9, "one-shot HSE06": 434.8}, "its_own_crystal's_part_of_that_meV_per_cation": {"r²SCAN+rVV10": 22.2, "r²SCAN": 24.7, "PBEsol": 27.8, "LDA": 15.1, "one-shot HSE06": 22.9}}, "r²SCAN+rVV10_stress": {"about": "The film's stress beyond its crystal's, as the mean of its two faces. It's positive where a face would shrink, and x is along the cell's first axis.", "surface_stress_N_per_m": {"xx": 0.17, "yy": 0.26, "xy": 0.0}, "the_crystal's_own_GPa": {"xx": -8.44, "yy": -8.55, "xy": 0.0}}, "r²SCAN+rVV10_polarisation": {"cations'_mean_shift_against_the_anions_along_x_y_and_the_normal_A": {"in_the_crystal": [0.559, 0.0, 0.0], "in_the_film's_middle": [0.558, 0.0, 0.0]}, "about_that_shift": "The film's is the crystal's, plus the mean change in each middle cation's offset from the centre of the 5 anions that are its nearest in the unstrained crystal.", "that_shift_in_the_middle_along_the_crystal's_as_percent_of_it": 100}, "levels_eV": {"the_top's_vacuum_over_the_bottom's": {"r²SCAN+rVV10": 0.0, "r²SCAN": 0.0, "PBEsol": 0.0, "LDA": 0.0}, "about_the_edges": "Against the vacuum beside each face. The film's own edges are its last filled and first empty levels, wherever in the film they lie. The crystal's edges are those of the bulk, placed by the mean potential at the middle layers' cations, so they leave out surface states and confinement.", "the_film's_own_edges": {"r²SCAN+rVV10": {"top": {"ionisation_energy": 6.05, "electron_affinity": 2.36}, "bottom": {"ionisation_energy": 6.06, "electron_affinity": 2.36}, "gap": 3.7}, "one-shot HSE06": {"top": {"ionisation_energy": 6.63, "electron_affinity": 2.21}, "bottom": {"ionisation_energy": 6.64, "electron_affinity": 2.21}, "gap": 4.42}}, "the_crystal's_edges": {"r²SCAN+rVV10": {"top": {"ionisation_energy": 6.06, "electron_affinity": 1.01}, "bottom": {"ionisation_energy": 6.06, "electron_affinity": 1.01}, "gap": 5.05}, "one-shot HSE06": {"top": {"ionisation_energy": 6.63, "electron_affinity": 0.89}, "bottom": {"ionisation_energy": 6.63, "electron_affinity": 0.89}, "gap": 5.74}}}, "r²SCAN+rVV10_structure": {"about": "Coordinations are Hoppe's effective ones, with their weighted bond lengths. An anion's charge is Bader's, with its hydrogens'. A face's anions are those down to 1.2 Å under its outer layer of cations.", "space_group_within_0.05_A": "Pca2_1", "its_cut_leaves_two_like_faces": true, "the_crystal": {"coordination": 4.0, "bond_A": 1.872, "bader_charge_e": 2.41, "anions": ["2 N on 4 cations at 1.87 Å, -2.41 e"]}, "layers_of_cations_from_the_top": {"coordination": [3.0, 4.0, 4.0, 4.0, 4.0, 4.0, 4.0, 4.0, 4.0, 3.0], "bond_A": [1.804, 1.87, 1.876, 1.872, 1.872, 1.872, 1.872, 1.876, 1.87, 1.804], "bader_charge_e": [2.35, 2.42, 2.42, 2.42, 2.42, 2.42, 2.42, 2.42, 2.42, 2.35]}, "spacings_between_them_A": [1.366, 1.626, 1.558, 1.578, 1.569, 1.578, 1.558, 1.626, 1.366], "their_changes_from_the_crystal's_percent": [-13.1, 3.4, -0.9, 0.4, -0.2, 0.4, -0.9, 3.4, -13.1], "each_face's_anions_and_any_foreign_ones_inside": {"top": ["2 N on 3 cations at 1.81 Å, -2.35 e"], "bottom": ["2 N on 3 cations at 1.81 Å, -2.35 e"]}, "cell_A": [[4.87, 0.0, 0.0], [0.0, 5.265, 0.0], [0.0, 0.0, 28.2]], "fractional_positions": {"N": "0.8749 0.1718 0.7513; 0.3749 0.8246 0.7513; 0.3776 0.3275 0.6951; 0.8776 0.6689 0.6951; 0.3802 0.8263 0.6396; 0.8802 0.1702 0.6396; 0.8796 0.6686 0.5836; 0.3796 0.3278 0.5835; 0.3798 0.8278 0.5279; 0.8798 0.1687 0.5279; 0.3797 0.3278 0.4721; 0.8797 0.6687 0.4721; 0.3795 0.8278 0.4165; 0.8795 0.1687 0.4165; 0.3799 0.3263 0.3604; 0.8799 0.6702 0.3604; 0.3772 0.8275 0.3049; 0.8772 0.1690 0.3049; 0.3746 0.3246 0.2487; 0.8746 0.6719 0.2487", "Al": "0.5124 0.1388 0.7451; 0.0125 0.8576 0.7451; 0.9926 0.3328 0.6967; 0.4926 0.6637 0.6967; 0.9945 0.8315 0.6390; 0.4945 0.1649 0.6390; 0.9943 0.3307 0.5838; 0.4943 0.6658 0.5838; 0.9944 0.8307 0.5278; 0.4945 0.1658 0.5278; 0.4944 0.6658 0.4722; 0.9944 0.3307 0.4722; 0.4941 0.1658 0.4162; 0.9941 0.8307 0.4162; 0.9942 0.3316 0.3610; 0.4942 0.6649 0.3610; 0.4922 0.1637 0.3033; 0.9922 0.8328 0.3033; 0.5121 0.6388 0.2549; 0.0121 0.3577 0.2549"}}, "run_times": ["a crystal's r²SCAN+rVV10 relaxation in VASP, with steps from PET-MAD, 2 runs (4 atoms): 162 to 212 s each on 8 vCPUs (AMD EPYC, Intel Xeon).", "a search of the faces with the learned potential PET-MAD, 2 runs (40 atoms): 90 to 114 s each on 16 vCPUs (Intel Xeon).", "a film's r²SCAN+rVV10 relaxation in VASP, with steps from PET-MAD (40 atoms): 348 s on 16 vCPUs (AMD EPYC).", "a film's single points in VASP, in r²SCAN+rVV10, r²SCAN, PBEsol and the LDA, with Bader's charges by critic2 (40 atoms): 472 s on 16 vCPUs (AMD EPYC).", "a film's one-shot HSE06 single point in VASP, after one in r²SCAN+rVV10 (40 atoms): 544 s on 16 vCPUs (AMD EPYC).", "a crystal's single points in VASP, in r²SCAN+rVV10, r²SCAN, PBEsol and the LDA, with Bader's charges by critic2, 3 runs (4 atoms): 124 to 229 s each on 8 vCPUs (AMD EPYC, Intel Xeon).", "a crystal's one-shot HSE06 single point in VASP, after one in r²SCAN+rVV10, 3 runs (4 atoms): 73 to 125 s each on 8 vCPUs (AMD EPYC, Intel Xeon)."]}